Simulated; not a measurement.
{"formula": "Ba3SrPd", "space_group": "Pmn2_1", "property": "electric field gradients and quadrupole couplings", "method": {"name": "r²SCAN+rVV10", "program": "our DFT code", "known_error": "These runs use our DFT code's usual PAW data, as the ground state did."}, "notes": ["The gradients are for atoms at rest. Vzz is the tensor's principal value of largest size. A coupling is the size of eQVzz/h, for the isotope's tabulated quadrupole moment Q (Stone, IAEA, INDC(NDS)-0833, 2021). A site's number counts its element's sites in the structure's order.", "The gradients are those of the magnetic state, whose order, uneven filling of the orbitals or slight distortion can give a site a gradient or an asymmetry that the structure's symmetry forbids. Where it makes a site's atoms differ, the largest is given. An NQR line leaves out the hyperfine field of that order, which would split it.", "The remaining notes are on the crystal's structure and ground state.", "r²SCAN+rVV10 can give a metal moments that are too large, or that the real one lacks, and can choose the wrong order."], "caution": "Some of these results are doubtful; see the notes after them.", "structure": {"cell": {"a": 8.919, "b": 7.744, "c": 7.389}, "sites": [["Ba", "2a", 0, 0.1705, 0], ["Ba", "4b", 0.2486, 0.3347, 0.49], ["Sr", "2a", 0, 0.8192, 0.4834], ["Pd", "2a", 0, 0.5021, 0.2388]], "relaxed_in": "r²SCAN+rVV10", "starting_structure": "a calculated one from the Alexandria database"}, "values": {"sites": {"Ba1": {"Vzz_1e21_V_per_m2": -4.39, "asymmetry": 0.47, "Vzz_axis": "towards a neighbouring Pd", "isotope": "137Ba", "quadrupole_coupling_size_MHz": 25.1, "highest_NQR_line_MHz": 13.0}, "Ba2": {"Vzz_1e21_V_per_m2": -5.97, "asymmetry": 0.5, "Vzz_axis": "at 22° to its shortest bond (to Pd)", "isotope": "137Ba", "quadrupole_coupling_size_MHz": 34.1, "highest_NQR_line_MHz": 17.7}, "Sr": {"Vzz_1e21_V_per_m2": -4.31, "asymmetry": 0.02, "isotope": "87Sr", "quadrupole_coupling_size_MHz": 31.8, "highest_NQR_line_MHz": 5.29}, "Pd": {"Vzz_1e21_V_per_m2": 1.15, "asymmetry": 0.35, "isotope": "105Pd", "quadrupole_coupling_size_MHz": 18.3, "highest_NQR_line_MHz": 5.36}}}, "ground_state": {"method": "r²SCAN+rVV10", "program": "our DFT code", "energy_above_hull_meV_per_atom": 10, "magnetic_order": "ferromagnetic", "kind_of_order_is_decided_in_this_method": false}, "notes_on_the_results": {"notes": ["The gradient at Pd is what is left of large parts that cancel. In our repeats of gradients over 0.3 × 10²¹ V/m² that passed our other checks, our DFT code's and VASP's sizes differed by over a quarter at 3 of 36 sites of Pd.", "At Sr and Pd, a coarser mesh of k-points may change the gradient by up to a quarter, or by 0.04 × 10²¹ V/m² where it is small.", "The remaining notes are on the crystal's structure and ground state.", "The magnetic order is undecided, since no order with opposed spins was tried."]}, "run_times": {"this_property": ["Our DFT code, r²SCAN+rVV10 single point with electric field gradients (10 atoms, 784 k-points, spin-polarised): 5.6 min on 16 vCPUs (Intel Xeon).", "Our DFT code, r²SCAN+rVV10 single point with electric field gradients on a coarser k-mesh as a check (10 atoms, 360 k-points, spin-polarised): 4.8 min on 16 vCPUs (Intel Xeon).", "Together these used 2.8 vCPU-hours."]}}